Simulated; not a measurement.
{"formula": "Li2MgTl", "space_group": "Fm-3m", "property": "relaxed structure and formation energy", "method": {"name": "r²SCAN", "program": "our DFT code", "known_error": "On alloys and other crystals with few anions or none in our tests, it missed measured formation enthalpies by 0.05 eV per atom and volumes by 1.5% on average. Its competing phases and elements may have used one too. Put on one zero, their energies agreed within 0.13 meV per atom in nine of ten, but about one magnetic run in fifty ended in another state."}, "notes": ["A learned potential took the relaxation's first steps, and DFT finished it. No distortion of lower symmetry was looked for, except any that an order of spins or orbitals brings, so the crystal may be unstable against one.", "The values with spin–orbit coupling rest on a further run, with no atom moved. All the others leave it out. In our tests on six compounds, our DFT code and VASP differed by 0.01 eV per atom on average in the coupling's effect on the formation energy.", "The hull is built from a list of measured and predicted phases of these elements, in the same method. Most of those were relaxed by a learned potential and then loosely by DFT, which in a few left the potential's cell as it was.", "Without spin–orbit coupling, which lowers free atoms of Tl, Pb, Bi and Po, the cohesive energy is too high.", "The states at the Fermi level are averaged over about 0.1 eV.", "The formation energy is relative to bcc Li, hcp Mg and hcp Tl.", "A real form can lie above another if it is made at high pressure or temperature. DFT can also misrank two forms, as r²SCAN puts rutile above anatase, and hcp Co above bcc."], "values": {"formation_energy_eV_per_atom": -0.221, "energy_above_hull_meV_per_atom": 33, "cohesive_energy_eV_per_atom": 1.96, "band_gap_eV": 0.0, "states_at_fermi_level_per_eV_per_atom": 0.29, "unenhanced_sommerfeld_coefficient_mJ_per_K2_per_mol_of_atoms": 0.68, "density_g_per_cm3": 5.35, "volume_Å3_per_atom": 18.84, "magnetic_order": "none", "formation_energy_with_spin_orbit_eV_per_atom": -0.248, "band_gap_with_spin_orbit_eV": 0.0, "states_at_fermi_level_with_spin_orbit_per_eV_per_atom": 0.3, "dimensions_of_bonding": 3, "is_polar": false, "nearest_neighbours_Å": {"Li–Mg": 2.9, "Li–Tl": 2.9}, "neighbours": {"Li": "4 Tl at 2.90 Å, 4 Mg at 2.90 Å and 6 Li at 3.35 Å", "Mg": "8 Li at 2.90 Å and 6 Tl at 3.35 Å", "Tl": "8 Li at 2.90 Å and 6 Mg at 3.35 Å"}, "lowest_mixture_of_other_formulas": [{"formula": "Li3Mg3Tl2", "space_group": "R3m", "share_of_atoms": 0.667, "formation_energy_eV_per_atom": -0.214, "structure_is_by_analogy": true}, {"formula": "Li3Tl", "space_group": "Fm-3m", "share_of_atoms": 0.333, "formation_energy_eV_per_atom": -0.258, "structure_is_from": "the Materials Project"}], "energy_above_that_mixture_meV_per_atom": 8}, "measured": ["Measured at an unlisted temperature: a = 6.803 Å (Izvestiya Akademii Nauk SSSR, Metally, page 215, 1979; COD 1522015). The relaxed volume is 4.3% smaller.", "Measured: volume 19.68 Å³/atom (diffraction)."], "structure": {"cell": {"a": 6.705}, "sites": [["Li", "8c", 0.25, 0.25, 0.25], ["Mg", "4a", 0, 0, 0], ["Tl", "4b", 0.5, 0.5, 0.5]], "relaxed_in": "r²SCAN", "before_relaxation": {"source": "a measured one from the Crystallography Open Database", "space_group": "Fm-3m", "cell": {"a": 6.803}, "sites": [["Li", "8c", 0.25, 0.25, 0.25], ["Mg", "4a", 0, 0, 0], ["Tl", "4b", 0.5, 0.5, 0.5]]}}, "notes_on_the_results": {"notes": ["The crystal lies 33 meV per atom above another structure of this formula, one built by analogy with a form of Li₂MgSi, in space group P-43m. That structure has a formation energy of −0.254 eV per atom and 19.3 Å³ per atom, and is listed with 16 atoms in its primitive cell. On its own mesh of k-points, that structure's gap is zero in r²SCAN.", "The relaxed crystal is itself among the listed phases, one from the Materials Project, and the Materials Project or the COD lists a sample in its space group.", "No moments survive from a start with parallel spins."]}, "run_times": {"relaxation_and_ground_state": ["Our DFT code, r²SCAN single point, 3 runs (4 atoms): from 5 s (432 k-points, spin-polarised, light settings) to 6 s (5×5×5 k-mesh, spin-polarised) on 4 vCPUs (AMD EPYC), summing to 16 s.", "Our DFT code, r²SCAN relaxation, 2 runs (4 atoms): 6 s (8×8×8 k-mesh, 2 steps) and 11 s (14×14×14 k-mesh, 4 steps) on 4 vCPUs (AMD EPYC).", "Our DFT code, r²SCAN single point with band energies (4 atoms, 9×9×9 k-mesh, bands at 108 k-points): 7 s on 4 vCPUs (AMD EPYC).", "Our DFT code, r²SCAN single point with density of states (4 atoms, 12×12×12 k-mesh): 7 s on 4 vCPUs (AMD EPYC).", "Our DFT code, r²SCAN+SOC single point with density of states (4 atoms, 12×12×12 k-mesh): 7 s on 16 vCPUs (AMD EPYC).", "Together these used 5.0 vCPU-minutes."]}}